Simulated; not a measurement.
{"formula": "Y2Cr2C3", "space_group": "C2/m", "property": "orbital make-up of the electronic states", "method": {"name": "r²SCAN, with Löwdin's projections of the states", "program": "our DFT code", "known_error": "In our tests on 61 crystals, our DFT code and VASP agreed within 0.05 eV on a centre and 1 point on a share nine times in ten, but another choice of orbitals often changes a share by 10 to 60% of itself, and typically moves a centre by 0.1 eV, or by 0.3 for an early metal's d and 0.7 for a metal's p."}, "notes": ["Our DFT code projects the states on free atoms' orbitals, made orthogonal by Löwdin's method, and our own script averages over energy, so counts and shares are approximate.", "A shell's centre is the mean energy of the middle 80% of its filled states, over all its element's atoms, and its marks are the means around their 10% and 90% points. Its count includes its share of the bonds, so a formally empty shell has one too.", "Energies are from the Fermi level, and states are counted down to −17 eV. A shell may have gaps between its marks, so its centre is a mean and needn't be a level. Weight in a distant band can pull a mark far out, and the centre too.", "Densities of states are of both spins, and are converged to about 5%, except beside narrow peaks and in dips. Those at the Fermi level are averaged over about 0.1 eV, so beside a steep edge they take in its tail.", "The rest of the states lies in shells that aren't named, such as most elements' outer s, or in no orbital, as between the atoms. Most metals' empty p shells aren't projected on, so their neighbours' counts and shares take in part of that weight.", "The d shell of Y is wide enough to take in part of the neighbours' states, so its weight in the filled states and at the Fermi level can be too high.", "The remaining notes are on the crystal's structure and ground state.", "r²SCAN can give a metal moments that are too large, or that the real one lacks, and can choose the wrong order."], "values": {"filled_shells": {"Y 4d": {"electrons_per_atom": 2.0, "centre_eV": null, "lower_mark_eV": null, "upper_mark_eV": -0.5}, "Cr 3d": {"electrons_per_atom": 5.0, "centre_eV": -2.76, "lower_mark_eV": null, "upper_mark_eV": -0.5}, "C 2p": {"electrons_per_atom": 3.2, "centre_eV": -3.59, "lower_mark_eV": -5.0, "upper_mark_eV": -2.0}}, "states_at_the_fermi_level_per_eV_per_atom": 0.41, "mean_states_per_eV_per_atom_in_ranges_from_the_fermi_level": {"−1.5 to 0 eV": 0.57, "−0.3 to 0 eV": 0.46, "0 to 0.3 eV": 0.54, "0 to 1.5 eV": 0.55}, "shares_at_the_fermi_level_percent": {"Cr 3d": 65, "Y 4d": 22, "C 2p": 9, "the rest": 4}, "states_at_the_fermi_level_per_eV_per_atom_of_its_element": {"Y 4d": 0.32, "Cr 3d": 0.92, "C 2p": 0.083}}, "structure": {"cell": {"a": 10.408, "b": 3.398, "c": 5.547, "beta": 105.75}, "sites": [["Y", "4i", 0.3943, 0, 0.6824], ["Cr", "4i", 0.1562, 0, 0.8906], ["C", "2a", 0, 0, 0], ["C", "4i", 0.2874, 0, 0.2276]], "relaxed_in": "r²SCAN", "starting_structure": "a calculated one from the Materials Project"}, "ground_state": {"method": "r²SCAN", "program": "our DFT code", "energy_above_hull_meV_per_atom": 0, "magnetic_order": "antiferromagnetic"}, "notes_on_the_results": {"notes": ["Part of Y 4d lies far down, among the s bands, which pull its lower mark down to −9.7 eV, and can pull its centre too, which comes out at −3.20 eV, so neither is given as a value.", "Part of Cr 3d lies far down, among the s bands, which pull its lower mark down to −6.5 eV, so that isn't given as a value.", "Within 1.5 eV of the Fermi level the density of states, per eV and atom and averaged over about 0.1 eV, is highest (0.89) at −1.25 eV. It stays above half of that from −1.43 to −0.53 eV. Within 1.5 eV of the Fermi level it is lowest (0.22) at the lower end of that range."]}, "run_times": {"this_property": ["Our DFT code, r²SCAN single point with density of states (14 atoms, 308 k-points, 1,596-point k-mesh for the density of states, spin-polarised): 65 s on 16 vCPUs (AMD EPYC)."]}}